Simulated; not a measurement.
{"step": "CHOH* → COH* + H*", "face": "Mo(321)", "about": "Part of a network of reactions for the thermal atomic layer deposition of Mo on itself. The slab was cut from the crystal at rev-vdW-DF2's lattice (a = 3.149 Å), and is 8.2 Å thick, with its lowest 45% of atoms held. It has narrow (110) terraces, between close-packed steps. In rev-vdW-DF2's tests of this slab with Cl, CO and an adatom, a finer k-mesh than the energies' moved an energy of adsorption by up to 0.02 eV (0.9%), a wider cell (where the site was the same) by 0.010 eV (0.5%), and more held layers by 0.007 eV (0.4%), where the percentages are of those energies' mean size.", "method": "Plane-wave PAW DFT in our DFT code. rev-vdW-DF2 made the structures and vibrations, from starts that learned potentials proposed, and r²SCAN+rVV10, optB88-vdW and RPBE are single points on those structures. optB88-vdW is close kin to rev-vdW-DF2, so their agreement shows little, and RPBE has no dispersion, so it binds large fragments too weakly. A star marks what is adsorbed. Each fragment is alone in its cell on a clean face, where a film that grows is crowded and rough. Energies are electronic, with no zero-point energy unless they say so. The slab is Mo66, with its lowest 30 atoms held, in a cell of 1.11 nm² by 25 Å, with a dipole correction. Its k-mesh is 2×2 shifted for structures and 3×3 for energies, which are extrapolated from a Gaussian smearing of 0.2 eV. Each energy had a search for lower electronic states. rev-vdW-DF2's also tested for a magnet, and the other methods have spin only where it found one. Wavenumbers are with the slab held still, so by the reduced mass the stretch of a bond to one of its atoms is too low, by up to about half where that atom is much the lighter. Reactants and products are each at their lowest found, and apart, from runs that aren't among those timed here. Atoms count as bonded within 1.22 times the sum of their covalent radii plus 0.1 Å, and hollows of different stacking aren't told apart.", "search": "The learned potential PET-MAD began 18 scans and 40 guesses with the bonds half made, and refined the lowest, which it also tried at 24 other places. Another learned potential climbed from 32 copies of the lowest tops. DFT tried 3 of the lowest paths, and a lower one may exist. Moves between sites and conformers are taken to be faster than the step. One calculator jumped between all these structures, which is the likely cause of any warning on its trajectory's energy.", "known_errors": ["Against 15 barriers of small molecules on Ru, Rh, Ir and NiAl, derived from measurements (three are those of functionals that match molecular beams, one of them RPBE), the mean absolute error was 0.41 eV (46% of the mean size) in rev-vdW-DF2, 0.50 (55%) in r²SCAN+rVV10, 0.35 (39%) in optB88-vdW and 0.16 (18%) in RPBE. On average rev-vdW-DF2 put the 7 from the gas 0.56 eV (77%) too low, the 5 splittings on the surface 0.29 eV (31%) too low and the 3 recombinations 0.28 eV (22%) too high. In rev-vdW-DF2, 29 differences between them of over 0.2 eV (0.87 on average) were 58% off, and 86% had the right sign. So rev-vdW-DF2 missed our pass mark (0.2 eV and 25%, with differences under 50% off and 85% right in sign). RPBE met it. Trends between faces are barely tested. No measured case had a halogen, a precursor or a large ligand, or was on Mo or a silicide.", "A random 162 steps were searched again on PET-MAD alone, about three times as hard and from another seed. In rev-vdW-DF2 its top was over 0.1 eV lower (about 14% of a typical barrier) in 24, and that much higher in 11. Only 10 of the lower ones were converged saddles that lead to the products, and those were at most 0.5 eV lower.", "As a test of the program alone, VASP made r²SCAN+rVV10 single points on the same structures for 1099 steps of smaller fragments without spin. Its barriers differed from our DFT code's by a mean 0.004 eV (0.6% of their mean size), and by at most 0.03."], "outcome": "The top is a saddle that was converged on DFT's forces, with a negative curvature along its mode. DFT relaxations from its two sides gave the structures before and after it. Those could stop at 0.05 eV/Å, so either may be a shelf and no true minimum.", "top_above_the_reactants_eV": {"rev-vdW-DF2": 0.34, "r²SCAN+rVV10": 0.26, "optB88-vdW": 0.42, "RPBE": 0.39, "range": "0.16 eV, 45% of their mean size (0.16 eV without RPBE)"}, "reaction_energy_eV": {"rev-vdW-DF2": -0.74, "r²SCAN+rVV10": -0.9, "optB88-vdW": -0.7, "RPBE": -0.74, "range": "0.20 eV, 26% of their mean size (0.20 eV without RPBE)", "signs": "agree"}, "rates": {"about": "By transition-state theory, at kT/h over the highest in free energy of the top and the two sides, with no tunnelling, diffusion or count of equivalent paths. Where two fragments meet, a constant is per site, and is to be multiplied by both coverages. The adsorbate's atoms vibrate harmonically on a rigid slab, with imaginary modes and those under 50 cm⁻¹ raised to that, which understates the entropy of what is loosely bound.", "°C": [200, 300, 400], "forward": {"rev-vdW-DF2_zero_point_change_to_the_top_eV": -0.14, "rev-vdW-DF2_prefactor_over_the_top_at_300_°C_per_s": "1.2e+13", "log10_rate_constant_per_s": {"rev-vdW-DF2": [10.9, 11.3, 11.6], "r²SCAN+rVV10": [11.8, 12.1, 12.3], "optB88-vdW": [10.1, 10.7, 11.1], "RPBE": [10.4, 10.9, 11.3], "range": [1.7, 1.4, 1.2], "range_without_RPBE": [1.7, 1.4, 1.2]}}, "backward": {"rev-vdW-DF2_zero_point_change_to_the_top_eV": -0.04, "rev-vdW-DF2_prefactor_over_the_top_at_300_°C_per_s": "9.0e+12", "log10_rate_constant_per_s": {"rev-vdW-DF2": [1.8, 3.8, 5.2], "r²SCAN+rVV10": [0.9, 3.1, 4.6], "optB88-vdW": [1.4, 3.4, 4.9], "RPBE": [1.2, 3.3, 4.8], "range": [0.9, 0.7, 0.6], "range_without_RPBE": [0.9, 0.7, 0.6]}}}, "in_rev-vdW-DF2": {"apart": {"CHOH*": "C to 3 Mo; O to 1 Mo", "COH*": "C to 4 Mo; O to 1 Mo", "H*": "H to 2 Mo"}, "along_the_path": {"before": {"eV_against_the_top_on_the_structures_mesh": -0.03, "parting_C1–H2_Å": 1.23, "bonded": "C to 4 Mo; H to 1 Mo; O to 1 Mo"}, "top": {"eV_against_the_top_on_the_structures_mesh": 0.0, "parting_C1–H2_Å": 1.41, "bonded": "C to 4 Mo; H to 1 Mo; O to 1 Mo"}, "after": {"eV_against_the_top_on_the_structures_mesh": -0.87, "parting_C1–H2_Å": 2.75, "bonded": "C to 4 Mo; H to 3 Mo; O to 1 Mo"}}, "at_the_top": {"bonds_to_the_slab_Å": {"C1–Mo(s)": [2.11, 2.12, 2.45, 2.62], "H2–Mo(s)": [1.85], "O3–Mo(s)": [2.36]}, "own_bonds_Å": {"C1–O3": 1.45, "O3–H4": 0.98}, "bader_charge_e": -1.01, "bader_charges_e": {"C1": -0.34, "H2": -0.15, "O3": -1.07, "H4": 0.56}, "work_function_eV": {"clean": 4.45, "with_it": 4.21}, "d_band_centre_of_the_bonded_atoms_when_clean_eV": -0.2, "largest_move_of_a_slab_atom_Å": 0.1, "wavenumbers_cm-1": "570i 133 179 311 399 503 554 574 869 1156 1573 3466", "structure_Å": "C1 0.00 0.00 0.24; H2 0.64 1.13 0.77; O3 -0.42 -0.62 1.47; H4 0.38 -0.86 1.99; Mo(s) -1.22 0.32 -1.46; Mo(s) 0.82 -1.58 -1.44; Mo(s) 1.73 0.81 -0.68; Mo(s) -1.15 -2.34 0.03"}}, "run_times": ["a search for a fragment's poses with the learned potential PET-MAD (70 atoms): 116 s on 16 vCPUs (AMD EPYC).", "a search for a step's saddles with the learned potential PET-MAD (70 atoms): 324 s on 16 vCPUs (Intel Xeon).", "rev-vdW-DF2 search for a saddle and its ends in our DFT code, with the learned potential PET-MAD choosing the steps (70 atoms): 557 s on 16 vCPUs (AMD EPYC).", "rev-vdW-DF2 relaxation of a slab in our DFT code (66 atoms): 29 s on 16 vCPUs (AMD EPYC).", "rev-vdW-DF2 single point on a slab in our DFT code, with a search for lower electronic states, 3 runs (66 to 70 atoms): 16 to 300 s each on 16 vCPUs (AMD EPYC).", "r²SCAN+rVV10 single point on a slab in our DFT code, with a search for lower electronic states, 2 runs (66 to 70 atoms): 117 to 169 s each on 16 vCPUs (AMD EPYC).", "optB88-vdW single point on a slab in our DFT code, with a search for lower electronic states, 2 runs (66 to 70 atoms): 36 to 56 s each on 16 vCPUs (AMD EPYC).", "RPBE single point on a slab in our DFT code, with a search for lower electronic states, 2 runs (66 to 70 atoms): 34 to 108 s each on 16 vCPUs (AMD EPYC, Intel Xeon).", "searches for saddles and their ends with a learned potential, and not DFT (70 atoms): 25 s on one shared H100.", "rev-vdW-DF2 force constants of an adsorbate by finite differences in our DFT code (70 atoms): 762 s on 16 vCPUs (Intel Xeon)."]}